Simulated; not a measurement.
{"formula": "AgNiCo3O8", "space_group": "C2/m", "property": "magnetic ordering temperature, exchange couplings and magnons", "method": {"name": "r²SCAN+U (U = 2.4 eV on Ni and 2.3 eV on Co) fit to collinear orders' energies, with a classical Monte Carlo", "program": "The DFT code and UppASD 6.0.2", "known_error": "On oxides and fluorides with a U it was mostly too low, and came within a quarter of the measured ordering temperature for 7 of 9 in our first test but only 1 of 11 in a second, where it gave 0.1 to 2 times the measured one, and it was far too high for a ferromagnetic iodide."}, "notes": ["The couplings are from the energies of collinear orders, with the relaxed crystal held. 17 runs were made, in cells of up to 52 atoms. The k-meshes have 72 to 144 points.", "The Curie–Weiss temperature is much rougher than an ordering temperature, and can have the wrong sign where couplings compete.", "With the same couplings, quantum spins S would have mean-field and Curie–Weiss temperatures (S + 1)/S times as large as these classical ones.", "With a U the couplings and magnons may still be too strong. Classical spins order too low, which can hide that in the temperature.", "An element's sites are numbered as they come in the structure.", "The remaining notes are on the crystal's structure and ground state.", "In our tests on oxides, the gap in r²SCAN with a U missed measured ones by 0.5 eV on average, and was about as often too wide as too narrow.", "r²SCAN+U can choose the wrong magnetic order, or give one to a crystal that really has none.", "With a U, an order of the d orbitals can distort a crystal far more than it really does."], "caution": "Some of these results are doubtful; see the notes after them.", "structure": {"cell": {"a": 9.817, "b": 5.621, "c": 5.834, "beta": 112.4}, "sites": [["Ag", "2a", 0, 0, 0], ["Ni", "2d", 0, 0.5, 0.5], ["Co", "2c", 0, 0, 0.5], ["Co", "4f", 0.25, 0.25, 0.5], ["O", "4i", 0.207, 0, 0.6735], ["O", "4i", 0.2951, 0, 0.3291], ["O", "8j", 0.0451, 0.2398, 0.3141]], "relaxed_in": "r²SCAN+U (U = 2.4 eV on Ni and 2.3 eV on Co)", "starting_structure": "a calculated one, made by putting other elements into a structure from the Materials Project or the Crystallography Open Database and relaxing it with the learned potential PET-OMat"}, "values": {"neel_temperature_K": null}, "ground_state": {"method": "r²SCAN+U", "program": "dft", "energy_above_hull_meV_per_atom": 108, "magnetic_order": "antiferromagnetic"}, "notes_on_the_results": {"notes": ["The fit is too poor for any of the figures below to be given as a value. Such a misfit comes from couplings of more than two spins, from orbitals that are filled differently in different orders, or from longer couplings than could be fitted.", "They are fitted to E = −Σ J e·e over pairs of unit vectors, so a positive J favours parallel spins. There are 7 couplings, out to 6.0 Å, which take in those of longer bonds. Of the couplings, 6 are too small to tell from none, and taken as none. The fit misses the energies by 11 meV per spin, where those energies span 43 meV per spin. The spins are Co2 0.8 μB, as their shares of the net moment when all are parallel. In this method it is a metal, whose couplings can reach much further than these cells show, so the fit is rougher than an insulator's.", "The chief couplings in meV, each with the first atom's number of such neighbours: Co2–Co2 −4.13 (2 at 5.66 Å).", "All of one atom's couplings add up to: Co2 −8.26 meV.", "Cooled in UppASD, the model ends in a spiral or canted state, 8.3 meV per spin below this order. In that state the Co2–Co2 pairs at 5.66 Å that are parallel in this order have a mean cosine of −1.00. The gain is under twice what the fit misses its own energies by, so it doesn't show which state is really lower.", "In a classical Monte Carlo (UppASD) it is disordered even at a twenty-fifth of the 32 K of mean field, so no ordering temperature or magnons are given. Its couplings of over a twentieth of the strongest join the spins only into chains. The Curie–Weiss temperature is −32 K.", "The remaining notes are on the crystal's structure and ground state.", "The crystal's relaxation began in space group R-3m with 13 atoms in the primitive cell, and didn't keep that symmetry."]}, "run_times": {"this_property": ["r²SCAN+U single point, 17 runs (spin-polarised): from 38 s (26 atoms, 144 k-points) to 4.7 min (52 atoms, 72 k-points) on 16 vCPUs (AMD EPYC), summing to 38 min.", "UppASD, classical Heisenberg Monte Carlo temperature scan with the model's ground state (4 spins and 4 couplings per cell, supercells of some thousands of spins): 28 s on 16 vCPUs (AMD EPYC).", "Together these used 10 vCPU-hours."]}}